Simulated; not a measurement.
{"formula": "Yb3Cu2O4Br2", "space_group": "I4/mmm", "property": "magnetic ground state among collinear orders", "method": {"name": "r²SCAN+rVV10", "program": "dft", "known_error": "On compounds of Ce, Yb and the actinides in our tests, it told rightly whether a magnet has a net moment or is an antiferromagnet in 29 of 41, and gave moments to 30 of 43 that have no magnetic order. Its competing phases and elements may have used any of our builds. Put on one zero, their energies agreed within 0.13 meV per atom in nine of ten, but about one magnetic run in fifty ended in another state."}, "notes": ["The moments are spins alone, and a site's is that within a sphere whose radius is about 0.4 of its atom's shortest bond.", "A label such as Yb1 counts that element's sites, in the structure's order.", "The values with spin–orbit coupling rest on a further run, with no atom moved and the spins started along c. All the others leave it out.", "r²SCAN+rVV10 can give a metal moments that are too large, or that the real one lacks, and can choose the wrong order."], "caution": "Some of these results are doubtful; see the notes after them.", "values": {"magnetic_order": "ferromagnetic", "kind_of_order_is_decided_in_this_method": false, "net_moment_μB_per_formula_unit": 0.94, "magnetisation_T": 0.064, "site_moments_μB": {"Yb1": 0.41, "Yb2": 0.26}, "spin_polarisation_at_fermi_level_percent": -92, "with_spin_orbit": {"sizes_of_spin_moments_μB": {"Yb": {"from": 0.18, "to": 0.3}}, "net_spin_moment_μB_per_formula_unit": 0.75}, "without_it_on_the_same_k_points": {"sizes_of_spin_moments_μB": {"Yb": {"from": 0.25, "to": 0.4}}, "net_spin_moment_μB_per_formula_unit": 0.92}, "list_of_orders": [{"order": "parallel spins", "energy_meV_per_magnetic_atom": 0}, {"order": "spins opposed in none of the Yb1–Yb1 pairs at 3.88 Å and all at 11.71 Å", "energy_meV_per_magnetic_atom": 0.0}, {"order": "spins opposed in 1/4 of the Yb1–Yb1 pairs at 3.88 Å and 3/4 at 11.71 Å", "energy_meV_per_magnetic_atom": 1.2}, {"order": "spins opposed in half of the Yb1–Yb1 pairs at 3.88 Å and half at 11.71 Å", "energy_meV_per_magnetic_atom": 1.4}, {"order": "spins opposed in all of the Yb1–Yb1 pairs at 3.88 Å and half at 11.71 Å", "energy_meV_per_magnetic_atom": 7.7}]}, "structure": {"cell": {"a": 3.878, "c": 22.774}, "sites": [["Yb", "2a", 0, 0, 0], ["Yb", "4e", 0, 0, 0.1334], ["Cu", "4e", 0, 0, 0.4386], ["O", "8g", 0, 0.5, 0.0687], ["Br", "4e", 0, 0, 0.3048]], "relaxed_in": "r²SCAN+rVV10", "starting_structure": "a calculated one from the Alexandria database"}, "ground_state": {"method": "r²SCAN+rVV10", "program": "dft", "energy_above_hull_meV_per_atom": 251}, "notes_on_the_results": {"notes": ["By their coarse meshes of k-points, the list's energies can be several meV off.", "The polarisation is averaged over about 0.1 eV, and is negative since it favours the minority spin.", "r²SCAN binds trivalent Yb too weakly, by about 0.6 eV for each Yb atom beyond its usual error, and divalent YbCl₂ by 0.4, in our tests against measurement. It also puts Yb's filled 4f levels too high, which narrows the gap of a compound of divalent Yb or closes it. r²SCAN binds monovalent Cu in oxides too weakly against divalent Cu and the metal, by about 0.1 eV for each Cu atom in our test against measurement. So it makes Cu₂O unstable against CuO and Cu, though the real one is stable. r²SCAN binds monovalent Cu in halides too weakly against divalent Cu and the metal, by 0.3 to 0.5 eV for each Cu atom in our tests against measurement. So it makes the real CuCl, CuBr and CuI unstable, and halides with less Cu too stable.", "The magnetic order is undecided, since the lowest states are too close to rank with confidence. One of them has opposed spins and no net moment, and the values are for another. The pairs that O bridges at over 140° are Yb–O–Yb at 4.93 Å (178°).", "This is the lowest state found from 14 collinear starts. The list's distances and energies, per Yb, are from rougher runs with fewer k-points, on the structure relaxed from parallel spins. With the two compared states relaxed and with the full k-points, the best other state lies within 0.1 meV per Yb of it. The list leaves out further states, from +2.1 up.", "With an open 4f shell on Yb, the crystal may really have a gap: in our tests r²SCAN left none in NaYbS₂, to which HSE06 gave 2.2 eV."]}}